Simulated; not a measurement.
{"formula": "CaBi2Ta2O9", "space_group": "Cmc2_1", "property": "point defect", "of": {"defect": "Ti on Ta's site"}, "method": {"name": "r²SCAN supercell at one k-point, searched from several starting structures in PBEsol, corrected for its size, and set against HSE06's band edges", "program": "VASP 6.6.1, with our DFT code for the band edges and the permittivity, and pydefect 0.10.1 for the correction", "known_error": "Twenty-four acceptors' levels were 0.26 eV from measured ones on average, and mostly too deep; formation energies were 0.5 eV off for Schottky and Frenkel pairs, nearly all in halides, and a like calculation of neutral oxygen vacancies was 0.8 eV off."}, "notes": ["Charges from +3 to −2 were calculated, in a supercell of 112 atoms whose images lie 11.0 Å apart. There, at one mean-value k-point, away from Γ, VASP relaxed 18 defect structures with PBEsol, and then, with r²SCAN, the best at each charge that the defect held. A relaxation stops, often at its first step in the second functional, once it is predicted to gain under 4 meV more in the first or 8 meV in the second, and that gain is counted. One that runs out of steps may have up to 50 meV left. The size correction (after Kumagai and Oba) uses a static permittivity of 55 to 68 by axis.", "The remaining notes are on the crystal's structure and ground state.", "With spin–orbit coupling a gap in r²SCAN is usually too narrow, so it needn't be nearer the real one than the gap without."], "caution": "Some of these results are doubtful; see the notes after them.", "structure": {"cell": {"a": 25.101, "b": 5.435, "c": 5.491}, "sites": [["Ca", "4a", 0, 0.2447, 0], ["Bi", "8b", 0.1989, 0.2213, 0.0418], ["Ta", "8b", 0.0815, 0.2525, 0.4659], ["O", "4a", 0, 0.3274, 0.4297], ["O", "8b", 0.0615, 0.0371, 0.7342], ["O", "8b", 0.0858, 0.4483, 0.1515], ["O", "8b", 0.1543, 0.1722, 0.4522], ["O", "8b", 0.251, 0.484, 0.2635]], "relaxed_in": "r²SCAN", "starting_structure": "a measured one from the Crystallography Open Database"}, "values": {"host_band_gap_eV": 4.25, "stable_charges": [1, -1, -2], "further_charges_may_be_stable": true, "transition_levels": [{"charges": "+1/-1", "above_valence_band_eV": 0.82, "below_conduction_band_eV": 3.43}, {"charges": "-1/-2", "above_valence_band_eV": 4.03, "below_conduction_band_eV": 0.22}], "formation_energy_with_fermi_level_at_valence_band_top_eV": {"+1": 0.48, "-1": 2.12, "-2": 6.15}, "formation_energy_with_fermi_level_in_mid_gap_eV": 0.0, "growth_for_these_energies": {"favours_the_defect": "most", "chemical_potentials_from_elements_at_0_K_eV": {"Ti": -8.02, "Ta": -8.76}, "in_equilibrium_with": ["O₂ gas at 1000 K and 1 bar", "solid Bi₁₂TiO₂₀ from the Materials Project", "solid CaTiO₃ from the Materials Project", "solid CaBi₄Ti₄O₁₅ (structure by analogy)"]}, "unpaired_electrons": {"+1": 0, "-1": 0, "-2": 1}}, "ground_state": {"method": "r²SCAN", "program": "our DFT code", "energy_above_hull_meV_per_atom": 0, "magnetic_order": "none"}, "notes_on_the_results": {"notes": ["Aligned by the mean electrostatic potential, HSE06's valence-band top lies 0.54 eV below r²SCAN's, and its conduction-band bottom 0.28 eV above r²SCAN's, whose gap is 3.43 eV with the supercell's settings. These values leave out spin–orbit coupling, which narrows the ground state's gap by 0.15 eV. Unless it is said below, a deep level stays put while those edges move, so its depth changes by that edge's shift.", "The level (+1/−1) takes more than one electron at once (negative U), and there the charge 0 lies 0.15 eV higher with its hole self-trapped (and its self-interaction taken out).", "At a charge of −1, it has 6 O at 1.80 to 2.19 Å, where Ta had 6 O at 1.88 to 2.10 Å. At a charge of −2, with one unpaired electron and 53% of the atoms' spin on one Ti, it has 6 O at 1.88 to 2.18 Å, where Ta had 6 O at 1.88 to 2.10 Å. At a charge of +1, it has 6 O at 1.85 to 2.03 Å, where Ta had 6 O at 1.88 to 2.10 Å, and lies 0.3 Å off the site, and one O atom has moved 1.4 Å off its site, and two O have formed a bond of 1.49 Å.", "The following capture's numbers are only for information, and aren't settled, since one of its two states is never stable. At a charge of 0 the defect can capture an electron from the conduction-band bottom, which frees 3.59 eV. The atoms then move, by 3.7 amu^½ Å in mass-weighted distance, and give 1.14 eV to phonons, so the emission peaks at 2.44 eV. Of that relaxation, 0.28 eV is the correction for the cell's size, mostly for the ions' polarisation beyond it. The motion and its forces are only those within the cell. By the forces that set off that motion, the phonons' mean energy is 58 meV, and so the Huang–Rhys factor is 20. That makes the band 0.61 eV wide at half its height in the cold, and 0.67 eV at 300 K. The two states' parabolas cross 1.3 eV up, which is the classical barrier to capture without light. Any error in HSE06's gap passes into these energies. This capture is at the level (0/−1), 0.67 eV above the valence-band top and 3.59 eV below the conduction-band bottom. That isn't among the levels above, since the state at a charge of 0 misses being stable by 0.15 eV where it comes nearest. In that state the hole traps itself. 72% of its orbital is on one O, with 6% on another O nearby. The first O's bond to Ta, of 2.03 Å, lengthens by 0.19 Å, its bond to Ti, of 2.19 Å, lengthens by 0.03 Å, and its 2 bonds to Ca, of 2.33 to 2.37 Å, lengthen by between 0.08 and 0.12 Å.", "Where Ti has a partly filled d or f shell, its levels are less sure, since r²SCAN misplaces such a shell. That near the conduction-band bottom, and at so high a charge, (−1/−2) may not lie in the gap at all, given the error of the correction for the cell's size.", "These further numbers aren't settled. A state at a charge of +3 isn't counted, since this method can't put a further, loosely held hole on the same footing as the trapped first one. If it is counted, then by r²SCAN's own states, at +3, +2, +1, 0, −1 and −2, without the trapped one, (+3/+1) lies 0.65 eV above the valence-band top.", "With the Fermi level at the valence-band top, the formation energy is 1.46 eV at a charge of 0. By these runs that charge is never stable.", "O₂ is taken as no richer than at 1000 K and 1 bar, and all else is at 0 K. With the Fermi level less than 2.13 eV below the conduction-band bottom its energy is below zero, so it would form until it had pushed the Fermi level back.", "The level (−1/−2) lies inside r²SCAN's own conduction band, and would leave the gap if it moved with that edge to HSE06's. This Ti has no valence electron left to give once the defect's charge is −1, so at +1 the further holes are on the host's atoms. Only the nearest neighbours are listed, so longer bonds may be left out. In such a compound of Bi and Ta, HSE06's gap may be too wide as well as too narrow, and the levels' depths err with it. The edges' error also passes into the formation energies of charged states, and of those with a shallow or localised carrier.", "The remaining notes are on the crystal's structure and ground state.", "Learned potentials relaxed some other structures of this formula and put them higher, and DFT didn't calculate them, so one may still be lower.", "Without spin–orbit coupling, a wide gap in r²SCAN of an oxide of Bi is typically within about 10% of the measured edge of absorption."]}, "run_times": {"this_property": ["Our DFT code, r²SCAN single point (28 atoms, 36 k-points): 22 s on 4 vCPUs (AMD EPYC).", "Our DFT code, HSE06 single point with band energies (28 atoms, 20 k-points, bands at 2 k-points): 2.3 min on 16 vCPUs (AMD EPYC).", "Our DFT code, r²SCAN single point with band energies (28 atoms, 72 k-points, bands at 4 k-points): 21 s on 16 vCPUs (AMD EPYC).", "Our DFT code, r²SCAN DFPT Γ-point phonons, permittivity and Born charges with their ground state (28 atoms, 36 k-points, further k-points of its own for the field's response): 5.5 min on 4 vCPUs (Intel Xeon 6975P-C).", "Our DFT code, r²SCAN DFPT Γ-point phonons with their ground state (28 atoms, 100 k-points): 2.7 min on 16 vCPUs (AMD EPYC).", "pydefect, finite-size charge corrections, 29 runs: 2 to 7 s each on 4 vCPUs, summing to 84 s.", "Its runs, timed or not, include those on the perfect crystal, and any on an element, but not those behind its hull of competing phases."]}}